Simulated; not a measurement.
{"step": "Ti(CH3CH(CH3)O)4* → Ti(CH3CH(CH3)O)3(CH3C(CH3)O)* + H*", "face": "γ-TiAl(110)", "about": "Part of a network of reactions for the thermal atomic layer deposition of TiAl on itself. The slab was cut from the crystal at rev-vdW-DF2's lattice (a = 2.808, c = 4.064 Å), and is 8.4 Å thick, with its lowest 57% of atoms held and Al outermost. Its indices are those of the usual four-atom cell, whose a is √2 times that one. In rev-vdW-DF2 it had the lowest surface energy, by only 1 to 3%, of 8 endings of 5 low-index faces that aren't polar, each in its smallest cell, at chemical potentials midway between those of the film's equilibria with its two neighbouring solids. In rev-vdW-DF2's tests of this slab with Cl, CO and an adatom, a finer k-mesh than the energies' moved an energy of adsorption by up to 0.02 eV (1.3%), a wider cell (where the site was the same) by 0.02 eV (1.4%), and more held layers by 0.09 eV (6.0%), where the percentages are of those energies' mean size. The film is taken to be this form of the crystal, though it may grow in another, or be amorphous. The clean slab has no moment in rev-vdW-DF2, but r²SCAN+rVV10 has a magnetic state that is 5 meV an atom lower, which isn't used.", "method": "Plane-wave PAW DFT in our DFT code. rev-vdW-DF2 made the structures and vibrations, from starts that learned potentials proposed, and r²SCAN+rVV10, optB88-vdW and RPBE are single points on those structures. optB88-vdW is close kin to rev-vdW-DF2, so their agreement shows little, and RPBE has no dispersion, so it binds large fragments too weakly. A star marks what is adsorbed. Each fragment is alone in its cell on a clean face, where a film that grows is crowded and rough. Energies are electronic, with no zero-point energy unless they say so. The slab is Al64Ti48, with its lowest 64 atoms held, in a cell of 1.83 nm² by 27.5 Å, with a dipole correction. Its k-mesh is 2×2 shifted for structures and 2×2 shifted for energies, which are extrapolated from a Gaussian smearing of 0.2 eV. Each energy had a search for lower electronic states. rev-vdW-DF2's also tested for a magnet, and the other methods have spin only where it found one. Wavenumbers are with the slab held still, so by the reduced mass the stretch of a bond to one of its atoms is too low, by up to about half where that atom is much the lighter. Reactants and products are each at their lowest found, and apart, from runs that aren't among those timed here. For a metal complex that any cycle doses, a whole silane, H2, O2, O3 and N2O, that is only among the forms in which it lands from the gas. Free molecules and solids were relaxed in rev-vdW-DF2 too, in cells and meshes of their own, and each method has one cutoff for them and the slab. Atoms count as bonded within 1.22 times the sum of their covalent radii plus 0.1 Å, and hollows of different stacking aren't told apart.", "search": "The learned potential PET-MAD began 18 scans and 40 guesses with the bonds half made, and refined the lowest, which it also tried at 24 other places. Another learned potential climbed from 32 copies of the lowest tops. DFT tried 4 of the lowest paths, and a lower one may exist. Moves between sites and conformers are taken to be faster than the step. One calculator jumped between all these structures, which is the likely cause of any warning on its trajectory's energy.", "known_errors": ["Against 15 barriers of small molecules on Ru, Rh, Ir and NiAl, derived from measurements (three are those of functionals that match molecular beams, one of them RPBE), the mean absolute error was 0.41 eV (46% of the mean size) in rev-vdW-DF2, 0.50 (55%) in r²SCAN+rVV10, 0.35 (39%) in optB88-vdW and 0.16 (18%) in RPBE. On average rev-vdW-DF2 put the 7 from the gas 0.56 eV (77%) too low, the 5 splittings on the surface 0.29 eV (31%) too low and the 3 recombinations 0.28 eV (22%) too high. In rev-vdW-DF2, 29 differences between them of over 0.2 eV (0.87 on average) were 58% off, and 86% had the right sign. So rev-vdW-DF2 missed our pass mark (0.2 eV and 25%, with differences under 50% off and 85% right in sign). RPBE met it. Trends between faces are barely tested. No measured case had a halogen, a precursor or a large ligand, or was on Mo or a silicide.", "In all 26 whole reactions that were checked against tabulated enthalpies (of metal halides, carbonyls and RuO₄), all four methods put the way from the gaseous precursor to the film too far uphill, by a mean 1.6 to 1.9 eV a molecule (47% to 57% of the mean size). Their spread doesn't show this error, and how it's shared among the steps is unknown.", "A random 162 steps were searched again on PET-MAD alone, about three times as hard and from another seed. In rev-vdW-DF2 its top was over 0.1 eV lower (about 14% of a typical barrier) in 24, and that much higher in 11. Only 10 of the lower ones were converged saddles that lead to the products, and those were at most 0.5 eV lower.", "As a test of the program alone, VASP made r²SCAN+rVV10 single points on the same structures for 1099 steps of smaller fragments without spin. Its barriers differed from our DFT code's by a mean 0.004 eV (0.6% of their mean size), and by at most 0.03."], "outcome": "The top is a saddle that was converged on DFT's forces, with a negative curvature along its mode. DFT relaxations from its two sides gave the structures before and after it. Those could stop at 0.05 eV/Å, so either may be a shelf and no true minimum.", "top_above_the_reactants_eV": {"rev-vdW-DF2": 1.63, "r²SCAN+rVV10": 1.73, "optB88-vdW": 1.7, "RPBE": 1.73, "range": "0.10 eV, 6% of their mean size (0.10 eV without RPBE)"}, "top_above_the_free_molecule_eV": {"rev-vdW-DF2": -1.66, "r²SCAN+rVV10": -1.87, "optB88-vdW": -1.87, "RPBE": 1.19, "range": "3.06 eV, 186% of their mean size (0.21 eV without RPBE)", "signs": "differ, but only by RPBE's"}, "reaction_energy_eV": {"rev-vdW-DF2": 0.24, "r²SCAN+rVV10": 0.29, "optB88-vdW": 0.25, "RPBE": 0.48, "range": "0.24 eV, 76% of their mean size (0.05 eV without RPBE)", "signs": "agree"}, "rates": {"about": "By transition-state theory, at kT/h over the highest in free energy of the top and the two sides, with no tunnelling, diffusion or count of equivalent paths. Where two fragments meet, a constant is per site, and is to be multiplied by both coverages. The adsorbate's atoms vibrate harmonically on a rigid slab, with imaginary modes and those under 50 cm⁻¹ raised to that, which understates the entropy of what is loosely bound.", "°C": [200, 300, 400], "forward": {"rev-vdW-DF2_zero_point_change_to_the_top_eV": -0.26, "rev-vdW-DF2_prefactor_over_the_top_at_300_°C_per_s": "2.0e+13", "log10_rate_constant_per_s": {"rev-vdW-DF2": [-1.4, 1.3, 3.2], "r²SCAN+rVV10": [-2.5, 0.3, 2.4], "optB88-vdW": [-2.1, 0.7, 2.6], "RPBE": [-2.5, 0.4, 2.4], "range": [1.1, 1.0, 0.8], "range_without_RPBE": [1.1, 1.0, 0.8]}}, "backward": {"rev-vdW-DF2_zero_point_change_to_the_top_eV": -0.09, "rev-vdW-DF2_prefactor_over_the_top_at_300_°C_per_s": "6.3e+13", "log10_rate_constant_per_s": {"rev-vdW-DF2": [-0.2, 2.3, 4.1], "r²SCAN+rVV10": [-0.7, 1.9, 3.7], "optB88-vdW": [-0.8, 1.9, 3.7], "RPBE": [1.3, 3.5, 5.1], "range": [2.1, 1.6, 1.4], "range_without_RPBE": [0.6, 0.4, 0.4]}}, "from_the_gas": {"about": "Of an ideal gas that is trapped at every collision, and then either leaves or takes this step, on 15 sites a nm².", "collisions_per_site_and_s_at_10_Pa": [4800.0, 4400.0, 4000.0], "log10_chance_per_collision": {"rev-vdW-DF2": [0.0, 0.0, 0.0], "r²SCAN+rVV10": [0.0, 0.0, 0.0], "optB88-vdW": [0.0, 0.0, 0.0], "RPBE": [-20.8, -18.8, -17.3], "range": [20.8, 18.8, 17.3], "range_without_RPBE": [0.0, 0.0, 0.0]}}}, "in_rev-vdW-DF2": {"apart": {"Ti(CH3CH(CH3)O)4*": "Ti to 4 Al and 1 Ti; O to 1 Al (×4)", "Ti(CH3CH(CH3)O)3(CH3C(CH3)O)*": "Ti to 4 Al and 1 Ti; O to 1 Al (×4); C to 1 Al", "H*": "H to 1 Al and 2 Ti"}, "along_the_path": {"before": {"eV_against_the_top_on_the_structures_mesh": -1.42, "parting_C39–H40_Å": 1.12, "bonded": "Ti to 4 Al and 1 Ti; O to 1 Al (×4)"}, "top": {"eV_against_the_top_on_the_structures_mesh": 0.0, "parting_C39–H40_Å": 1.92, "bonded": "Ti to 4 Al and 1 Ti; O to 1 Al (×4); H to 2 Al and 1 Ti"}, "after": {"eV_against_the_top_on_the_structures_mesh": -1.07, "parting_C39–H40_Å": 2.39, "bonded": "Ti to 4 Al and 1 Ti; O to 1 Al (×4); C to 1 Al; H to 2 Al and 1 Ti"}}, "at_the_top": {"bonds_to_the_slab_Å": {"Ti1–Ti(s)": [2.8], "Ti1–Al(s)": [2.81, 2.86, 2.87, 2.91], "O12–Al(s)": [1.9], "O23–Al(s)": [1.86], "O34–Al(s)": [1.88], "H40–Al(s)": [1.92, 2.01], "H40–Ti(s)": [2.14], "O45–Al(s)": [2.01]}, "own_bonds_Å": {"C2–C6": 1.52, "C6–C8": 1.52, "Ti1–O12": 2.04, "C6–O12": 1.44, "C13–C17": 1.52, "C17–C19": 1.52, "Ti1–O23": 2.02, "C17–O23": 1.45, "C24–C28": 1.52, "C28–C30": 1.52, "Ti1–O34": 2.05, "C28–O34": 1.45, "C35–C39": 1.49, "C39–C41": 1.49, "Ti1–O45": 2.06, "C39–O45": 1.35}, "bader_charge_e": -2.45, "bader_charges_e": {"Ti1": 1.38, "C2": 0.01, "C6": 0.49, "C8": 0.02, "O12": -1.32, "C13": 0.01, "C17": 0.49, "C19": 0.02, "O23": -1.31, "C24": 0.01, "C28": 0.49, "C30": 0.01, "O34": -1.31, "C35": 0.02, "C39": 0.56, "C41": -0.0, "O45": -1.34}, "work_function_eV": {"clean": 4.27, "with_it": 3.23}, "d_band_centre_of_the_bonded_atoms_when_clean_eV": 1.13, "largest_move_of_a_slab_atom_Å": 0.19, "wavenumbers_cm-1": "608i 41 58 66 73 83 88 94 99 102 119 124 126 137 142 157 172 179 188 202 207 215 222 229 230 233 235 237 252 258 274 284 291 301 309 365 398 404 408 413 434 452 488 497 505 508 516 547 747 798 813 819 822 864 893 897 899 907 910 912 913 917 918 928 942 987 1028 1087 1092 1098 1116 1118 1123 1144 1150 1153 1234 1239 1304 1306 1313 1314 1317 1327 1338 1340 1343 1344 1345 1358 1360 1363 1399 1410 1419 1421 1422 1424 1424 1427 1430 1433 1434 1439 1442 1448 1451 1460 2840 2866 2869 2890 2917 2927 2927 2929 2930 2934 2935 2944 2947 2990 2991 2997 2999 2999 3000 3001 3003 3008 3011 3022 3023 3025 3034", "structure_Å": "Ti1 0.00 0.00 1.57; C2 -3.97 -1.08 3.19; H3 -3.54 -2.01 3.59; H4 -4.48 -1.31 2.24; H5 -4.72 -0.71 3.90; C6 -2.89 -0.03 2.99; H7 -3.36 0.91 2.63; C8 -2.16 0.26 4.30; H9 -2.86 0.67 5.04; H10 -1.73 -0.67 4.71; H11 -1.35 0.99 4.16; O12 -1.95 -0.45 1.98; C13 -0.79 -3.67 3.28; H14 -1.77 -3.27 2.98; H15 -0.54 -4.50 2.60; H16 -0.87 -4.08 4.30; C17 0.28 -2.60 3.22; H18 0.04 -1.80 3.96; C19 1.67 -3.14 3.53; H20 1.72 -3.50 4.57; H21 1.90 -3.99 2.87; H22 2.44 -2.37 3.38; O23 0.30 -1.97 1.92; C24 1.81 0.74 4.36; H25 2.28 1.25 5.21; H26 0.79 1.13 4.26; H27 1.77 -0.33 4.58; C28 2.63 0.99 3.09; H29 2.67 2.08 2.90; C30 4.05 0.46 3.23; H31 4.53 0.91 4.11; H32 4.05 -0.63 3.35; H33 4.65 0.72 2.35; O34 1.98 0.38 1.95; C35 0.74 4.00 2.95; H36 1.05 3.64 3.95; H37 0.51 5.07 3.03; H38 1.60 3.89 2.26; C39 -0.44 3.25 2.45; H40 -0.58 4.10 0.73; C41 -1.79 3.58 2.99; H42 -1.89 3.23 4.04; H43 -1.96 4.67 3.00; H44 -2.59 3.09 2.41; O45 -0.26 2.01 1.96; Ti(s) 0.02 -0.11 -1.23; Al(s) 0.09 2.34 0.01; Al(s) 0.03 -2.56 0.18; Al(s) 2.39 0.68 0.14; Al(s) -2.34 -0.87 0.17; Ti(s) 0.07 4.77 -1.19; Al(s) -2.31 4.05 -0.09"}}, "notes": ["Whatever has over nine atoms other than H is in a wider cell than the rest. Each energy is taken against its own cell's clean slab."], "run_times": ["a search for a fragment's poses with the learned potential PET-MAD (157 atoms): 3,664 s on 16 vCPUs (AMD EPYC).", "a search for a step's saddles with the learned potential PET-MAD (157 atoms): 2,311 s on 16 vCPUs (AMD EPYC).", "rev-vdW-DF2 search for a saddle and its ends in our DFT code, with the learned potential PET-MAD choosing the steps, 2 runs (157 atoms): 780 to 4,605 s each on 16 vCPUs (AMD EPYC).", "rev-vdW-DF2 relaxation of a slab in our DFT code (112 atoms): 58 s on 16 vCPUs (AMD EPYC).", "rev-vdW-DF2 single point on a slab in our DFT code, with a search for lower electronic states, 3 runs (112 to 157 atoms): 32 to 2,069 s each on 16 vCPUs (AMD EPYC, Intel Xeon).", "r²SCAN+rVV10 single point on a slab in our DFT code, with a search for lower electronic states, 2 runs (112 to 157 atoms): 96 to 192 s each on 16 vCPUs (AMD EPYC, Intel Xeon).", "optB88-vdW single point on a slab in our DFT code, with a search for lower electronic states, 2 runs (112 to 157 atoms): 53 to 66 s each on 16 vCPUs (AMD EPYC).", "RPBE single point on a slab in our DFT code, with a search for lower electronic states, 2 runs (112 to 157 atoms): 35 to 40 s each on 16 vCPUs (AMD EPYC).", "searches for saddles and their ends with a learned potential, and not DFT (157 atoms): 21 s on one shared H100.", "rev-vdW-DF2 force constants of an adsorbate by finite differences in our DFT code, 8 runs (157 atoms): 1,866 to 3,333 s each on 16 vCPUs (AMD EPYC, Intel Xeon)."]}